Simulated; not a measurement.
{"formula": "Ti3As", "space_group": "P4_2/n", "property": "surface energy and work function", "of": {"face": "(1 0 0)", "termination": "Ti, with As at 0.13 Å and Ti at 0.55 Å beneath it as cut"}, "method": {"name": "r²SCAN on a slab", "program": "dft", "known_error": "In our r²SCAN tests on four faces of Fe and Ni, work functions were 0.25 to 1.0 eV too low, and Fe's mean surface energy matched measurement; other magnets' are untested."}, "notes": ["The surface stress is rough: in our test on one face of a metal, it went from 0.8 to 1.9 N/m with the mesh and the thickness.", "The moments are sizes, for each element's outermost atoms, however deep those lie. Each is within a sphere whose radius is about 0.4 of its atom's shortest bond, so a change in that bond at the face changes the value by that alone.", "The cut breaks 34.8 Ti–Ti (2.71 to 3.21 Å) and 15.5 Ti–As (2.61 to 2.65 Å) bonds per nm², for the two new faces together.", "The slab is bare and stoichiometric. A learned potential (PET-OMat) chose its cut and starting positions, from which r²SCAN relaxed it. A reconstruction may have been missed, and no other thickness was tried."], "caution": "Some of these results are doubtful; see the notes after them.", "structure": {"origin_choice": 2, "cell": {"a": 10.135, "c": 5.109}, "sites": [["Ti", "8g", 0.0345, 0.5681, 0.2438], ["Ti", "8g", 0.1066, 0.2219, 0.0367], ["Ti", "8g", 0.145, 0.6675, 0.7123], ["As", "8g", 0.0449, 0.2087, 0.5383]], "relaxed_in": "r²SCAN", "starting_structure": "a calculated one from the Materials Project", "slab": {"atoms": 64, "thickness_A": 20.3, "surface_cell": {"a": 5.11, "b": 10.13, "gamma": 90.0}}}, "values": {"surface_energy_J_per_m2": 1.88, "work_function_eV": 3.6, "tensile_surface_stress_averaged_over_directions_N_per_m": 0.9, "outer_atoms_move_out_from_slab_middle_A": {"Ti": -0.2}, "moment_within_spheres_of_topmost_atoms_μB": {"Ti": 0.94}, "their_moment_within_spheres_in_the_crystal_μB": {"Ti": 0.09}}, "ground_state": {"method": "r²SCAN", "program": "dft", "energy_above_hull_meV_per_atom": 0, "magnetic_order": "antiferromagnetic"}, "notes_on_the_results": {"notes": ["Those differ slightly, which adds to the error of any difference between the runs, and can by itself fail a check.", "The slab was started in the crystal's magnetic order, and no other was tried, but the spins of some Ti atoms near a face turned over.", "Another cut of this face gives 1.98 J/m².", "The remaining notes are on the crystal's structure and ground state.", "Only some starts reach its moments, and DFT often gives such a metal moments that the real one lacks, so this one's may not be real."]}, "run_times": {"this_property": ["The learned potential PET-OMat, first guess at the structure, which DFT may not use (32 atoms): 8 s on 4 vCPUs (Intel Xeon).", "The learned potential PET-OMat, screening and relaxations of candidate slabs, 3 runs (at most 96 atoms): from 37 s (1 face) to 2.2 min (8 faces) on 16 vCPUs, summing to 3.6 min.", "r²SCAN relaxation in a fixed cell, 4 runs (64 atoms, spin-polarised, cell with vacuum): from 4.9 min (24 k-points, 5 steps) to 11 min (32 k-points, 6 steps) on 16 vCPUs (Intel Xeon), summing to 34 min.", "r²SCAN single point, 8 runs (spin-polarised): from 4.0 min (32 atoms, 462 k-points) to 16 min (64 atoms, 66 k-points, cell with vacuum) on 16 vCPUs (Intel Xeon), summing to 61 min.", "r²SCAN relaxation in a fixed cell (64 atoms, 32 k-points, spin-polarised, cell with vacuum, 4 steps): 3.2 h on 16 vCPUs (Intel Xeon).", "Together these used 77 vCPU-hours.", "These runs were for 5 cuts of its faces together."]}}